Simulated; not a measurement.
{"formula": "BaAl2Si3O4N4", "space_group": "Cmc2_1", "property": "orbital make-up of the electronic states", "method": {"name": "r²SCAN, with Löwdin's projections of the states", "program": "our DFT code", "known_error": "In our tests on 61 crystals, our DFT code and VASP agreed within 0.05 eV on a centre and 1 point on a share nine times in ten, but another choice of orbitals often changes a share by 10 to 60% of itself, and typically moves a centre by 0.1 eV, or by 0.3 for an early metal's d and 0.7 for a metal's p."}, "notes": ["Our DFT code projects the states on free atoms' orbitals, made orthogonal by Löwdin's method, and our own script averages over energy, so counts and shares are approximate.", "A shell's centre is the mean energy of the middle 80% of its filled states, over all its element's atoms, and its marks are the means around their 10% and 90% points. Its count includes its share of the bonds, so a formally empty shell has one too.", "What a shell has below the lowest energy that is counted, as in the 2s bands of N, O and F, is left out, so its count can be short.", "Energies are from the valence-band top, and states are counted down to −12 eV, or −17 for Ba 5p. A shell may have gaps between its marks, so its centre is a mean and needn't be a level. Weight in a distant band can pull a mark far out, and the centre too.", "The shares of the highest filled and the lowest empty state are means over any states that are degenerate with them. Those within 0.3 eV can differ, since a flatter band nearby can outweigh that state.", "The empty d shell of Ba is projected on for the shares, and not for the counts.", "The d shell of Ba is wide enough to take in part of the neighbours' states, so its weight in the filled states can be too high.", "These states are calculated without spin–orbit coupling, which would split Ba 5p.", "The remaining notes are on the crystal's structure and ground state.", "The gap in r²SCAN is typically 20 to 30% too narrow, by our tests."], "caution": "Some of these results are doubtful; see the notes after them.", "structure": {"cell": {"a": 5.729, "b": 13.524, "c": 9.508}, "sites": [["Ba", "4a", 0, 0.0165, 0], ["Al", "4a", 0, 0.2873, 0.0377], ["Al", "4a", 0, 0.4736, 0.2541], ["Si", "4a", 0, 0.298, 0.4853], ["Si", "8b", 0.2445, 0.3265, 0.7606], ["O", "4a", 0, 0.4068, 0.4104], ["O", "4a", 0, 0.4068, 0.1016], ["O", "8b", 0.2494, 0.0502, 0.2592], ["N", "4a", 0, 0.2081, 0.35], ["N", "4a", 0, 0.2874, 0.8446], ["N", "8b", 0.246, 0.2893, 0.5881]], "relaxed_in": "r²SCAN", "starting_structure": "a calculated one from the Open Quantum Materials Database"}, "values": {"filled_shells": {"Ba 5p": {"electrons_per_atom": 5.9, "centre_eV": -11.74, "lower_mark_eV": -11.9, "upper_mark_eV": -11.5}, "Al 3p": {"electrons_per_atom": 0.8, "centre_eV": -3.74, "lower_mark_eV": -6.4, "upper_mark_eV": -1.7}, "Si 3p": {"electrons_per_atom": 1.1, "centre_eV": -4.65, "lower_mark_eV": -7.0, "upper_mark_eV": -2.2}, "O 2p": {"electrons_per_atom": 5.2, "centre_eV": -3.26, "lower_mark_eV": -6.2, "upper_mark_eV": -1.4}, "N 2p": {"electrons_per_atom": 4.6, "centre_eV": -2.96, "lower_mark_eV": -6.7, "upper_mark_eV": -0.5}}, "shares_within_0.3_eV_of_the_valence_band_top_percent": {"N 2p": 78, "O 2p": 15, "Si 3p": 2, "Ba 5d": 2, "Al 3p": 1, "the rest": 3}, "shares_within_0.3_eV_of_the_conduction_band_bottom_percent": {"Ba 5d": 38, "Al 3p": 3, "O 2p": 2, "N 2p": 2, "Si 3p": 1, "the rest": 55}, "shares_of_the_highest_filled_state_percent": {"N 2p": 78, "O 2p": 16, "Si 3p": 2, "Ba 5d": 1, "the rest": 2}, "shares_of_the_lowest_empty_state_percent": {"Ba 5d": 32, "Al 3p": 2, "O 2p": 1, "Si 3p": 1, "N 2p": 1, "the rest": 64}}, "ground_state": {"method": "r²SCAN", "program": "our DFT code", "energy_above_hull_meV_per_atom": 0, "magnetic_order": "none"}, "notes_on_the_results": {"notes": ["The highest energy at which Ba 5p holds most of the states is −11.61 eV, and the next band begins 2.85 eV above that.", "The rest of the states lies in shells that aren't named, such as most elements' outer s, or in no orbital, as between the atoms. At the conduction-band bottom it is so large that the named shells are a poor description. Most metals' empty p shells aren't projected on, so their neighbours' counts and shares take in part of that weight."]}, "run_times": {"this_property": ["Our DFT code, r²SCAN single point with density of states, 2 runs (28 atoms, 75 k-points, 726-point k-mesh for the density of states): 90 s to 1.7 min each on 16 vCPUs (AMD EPYC).", "Of these, the runs added for the analysis of the shells (methods run: r²SCAN) used 27 vCPU-minutes.", "Of these, the runs added for the analysis of the band edges (methods run: r²SCAN) used 24 vCPU-minutes.", "A calculation may also rest on runs that weren't added for it."]}}